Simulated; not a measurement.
{"material": "amorphous Al₀.₉Er₀.₁O₁.₅ on GaN", "family": "amorphous insulators on GaN and silicon carbide", "design": {"channel": "GaN", "host": "Al", "guest": "Er", "share": 0.1, "nitrogen": 0}, "what": "one periodic stack of amorphous Al₀.₉Er₀.₁O₁.₅ and GaN(0001), with two interfaces", "formula": "Al45Er5Ga120H18N120O84", "method": "Quenched from the melt with the learned potential PET-MAD, and partly relaxed in r²SCAN (our DFT code) with the channel's inner planes held. The barriers use this stack's line-up, HSE06 edges for the channel, and dielectric-dependent PBE0 edges for the vibrating glass. The channel is two mirrored halves, whose backs are capped with hydrogen and face each other across a gap.", "check_against_measurements": {"summary": "Barriers for holes were compared with 18 photoemission values from three groups, mostly of simple oxides on GaN. A change of insulator within one group's values was 0.63 eV off, against 1.03 eV for predicting no change, but among the metal oxides alone it was hardly better than predicting no change. Barriers for electrons failed the same check (1.6 eV off, no better than no change), and oxynitrides, the interface's own dipole and the other properties are unchecked.", "properties": {"barrier for holes": {"bar": "missed, with an error in a change of 0.63 eV, where 0.5 was allowed and predicting no change gives 1.03", "least_change_taken_as_resolved": "0.65 eV"}}, "failed": {"barrier for electrons": "an error in a change of 1.63 eV, against a bar of 0.50 and 1.60 for predicting no change"}}, "known_limit": "Against 12 measured cases on GaN and SiC, ten of this method's conduction edges were within about 0.8 eV, as often high as low. MgO's was about 3 eV too low, and that of an oxide of Al and Ti 1.5 eV too high. So a change in the barrier for electrons between insulators was no better than predicting none. Where our DFT code holds a lanthanide's 4f shell in the core, it uses pslibrary's PAW files with an added f projector. That projector was set by agreement with VASP, so a repeat in VASP isn't wholly independent.", "caveats": ["The learned potential treated Er as Y. DFT has Er with its 4f shell in the core, so the edges leave out any 4f levels.", "By our own rule, a cell is partly crystallised if its cations' strongest Bragg peak is over half a perfect crystal's. Glassy ones have 0.15 to 0.4 of it, and some lie between.", "The hybrid's gaps of these glasses can miss those of real films by about 2 eV either way. Silica's is 9.9 eV against a measured 8.9 (Afanas'ev and Stesmans, 2000), and MgO's barriers on GaN are 2.3 eV for holes and 0.1 for electrons, against a measured 1.2 and 2.8 (Supardan and colleagues, 2019)."], "against_photoemission": "This very pair wasn't compared. In the check's Al₂O₃ on GaN, the insulator's conduction edge over the channel's valence edge is 0.13 eV above the median of 3 series of measurements (whose values span 0.8 eV), and the barrier for holes is within 0.1 eV of the median of 2 series of measurements (whose values span 0.8 eV). This design may miss by another amount.", "quench_ps": 13.8, "partly_crystallised": false, "strongest_bragg_peak_of_the_cations": 0.28, "barriers_ev": {"electrons": 2.405, "holes": 1.59}, "r2scan_gap_at_one_k_point_ev": 1.538, "largest_force_left_ev_angstrom": 0.095, "structure_from_learned_potential": {"lattice_angstrom": [[9.567, 5.524, 0.0], [-9.567, 5.524, 0.0], [0.0, 0.0, 47.55]], "sites_fractional": [["Ga", 0.0009, 0.4992, 0.5889], ["Ga", 0.1615, 0.8344, 0.5887], ["Ga", 0.9998, 0.0044, 0.5884], ["Ga", 0.1734, 0.3442, 0.5884], ["Ga", 0.3309, 0.6763, 0.5906], ["Ga", 0.3325, 0.169, 0.5895], ["Ga", 0.5007, 0.5056, 0.5895], ["Ga", 0.6748, 0.8442, 0.5913], ["Ga", 0.5009, 0.0041, 0.5899], ["Ga", 0.6641, 0.3349, 0.589], ["Ga", 0.8322, 0.6686, 0.5875], ["Ga", 0.839, 0.1737, 0.5888], ["N", 0.1636, 0.6692, 0.5756], ["N", 0.331, 0.0008, 0.5767], ["N", 0.1679, 0.1724, 0.577], ["N", 0.3383, 0.5121, 0.5766], ["N", 0.5034, 0.8379, 0.5776], ["N", 0.4975, 0.3369, 0.5759], ["N", 0.6658, 0.6726, 0.5766], ["N", 0.8366, 0.0067, 0.5755], ["N", 0.6697, 0.1711, 0.5766], ["N", 0.8334, 0.5002, 0.5766], ["N", 0.9975, 0.8373, 0.5753], ["N", 0.0046, 0.3376, 0.575], ["Ga", 0.1665, 0.6668, 0.535], ["Ga", 0.3331, 0.9999, 0.5354], ["Ga", 0.1669, 0.1673, 0.5353], ["Ga", 0.3345, 0.5022, 0.5353], ["Ga", 0.5007, 0.8337, 0.536], ["Ga", 0.4995, 0.3338, 0.5351], ["Ga", 0.666, 0.6679, 0.5354], ["Ga", 0.8333, 0.0004, 0.535], ["Ga", 0.6672, 0.167, 0.5354], ["Ga", 0.8336, 0.4996, 0.5352], ["Ga", 1.0, 0.8339, 0.5346], ["Ga", 0.0004, 0.3337, 0.5346], ["N", 0.0, 0.5, 0.522], ["N", 0.1667, 0.8333, 0.522], ["N", 0.0, 0.0, 0.522], ["N", 0.1667, 0.3333, 0.522], ["N", 0.3333, 0.6667, 0.522], ["N", 0.3333, 0.1667, 0.522], ["N", 0.5, 0.5, 0.522], ["N", 0.6667, 0.8333, 0.522], ["N", 0.5, 0.0, 0.522], ["N", 0.6667, 0.3333, 0.522], ["N", 0.8333, 0.6667, 0.522], ["N", 0.8333, 0.1667, 0.522], ["Ga", 0.0, 0.5, 0.4808], ["Ga", 0.1667, 0.8333, 0.4808], ["Ga", 0.0, 0.0, 0.4808], ["Ga", 0.1667, 0.3333, 0.4808], ["Ga", 0.3333, 0.6667, 0.4808], ["Ga", 0.3333, 0.1667, 0.4808], ["Ga", 0.5, 0.5, 0.4808], ["Ga", 0.6667, 0.8333, 0.4808], ["Ga", 0.5, 0.0, 0.4808], ["Ga", 0.6667, 0.3333, 0.4808], ["Ga", 0.8333, 0.6667, 0.4808], ["Ga", 0.8333, 0.1667, 0.4808], ["N", 0.1667, 0.6667, 0.4674], ["N", 0.3333, 1.0, 0.4674], ["N", 0.1667, 0.1667, 0.4674], ["N", 0.3333, 0.5, 0.4674], ["N", 0.5, 0.8333, 0.4674], ["N", 0.5, 0.3333, 0.4674], ["N", 0.6667, 0.6667, 0.4674], ["N", 0.8333, 1.0, 0.4674], ["N", 0.6667, 0.1667, 0.4674], ["N", 0.8333, 0.5, 0.4674], ["N", 0.0, 0.8333, 0.4674], ["N", 1.0, 0.3333, 0.4674], ["Ga", 0.1667, 0.6667, 0.4262], ["Ga", 0.3333, 1.0, 0.4262], ["Ga", 0.1667, 0.1667, 0.4262], ["Ga", 0.3333, 0.5, 0.4262], ["Ga", 0.5, 0.8333, 0.4262], ["Ga", 0.5, 0.3333, 0.4262], ["Ga", 0.6667, 0.6667, 0.4262], ["Ga", 0.8333, 1.0, 0.4262], ["Ga", 0.6667, 0.1667, 0.4262], ["Ga", 0.8333, 0.5, 0.4262], ["Ga", 0.0, 0.8333, 0.4262], ["Ga", 1.0, 0.3333, 0.4262], ["N", 0.0, 0.5, 0.4127], ["N", 0.1667, 0.8333, 0.4127], ["N", 0.0, 0.0, 0.4127], ["N", 0.1667, 0.3333, 0.4127], ["N", 0.3333, 0.6667, 0.4127], ["N", 0.3333, 0.1667, 0.4127], ["N", 0.5, 0.5, 0.4127], ["N", 0.6667, 0.8333, 0.4127], ["N", 0.5, 0.0, 0.4127], ["N", 0.6667, 0.3333, 0.4127], ["N", 0.8333, 0.6667, 0.4127], ["N", 0.8333, 0.1667, 0.4127], ["Ga", 0.0, 0.5, 0.3716], ["Ga", 0.1667, 0.8333, 0.3716], ["Ga", 0.0, 0.0, 0.3716], ["Ga", 0.1667, 0.3333, 0.3716], ["Ga", 0.3333, 0.6667, 0.3716], ["Ga", 0.3333, 0.1667, 0.3716], ["Ga", 0.5, 0.5, 0.3716], ["Ga", 0.6667, 0.8333, 0.3716], ["Ga", 0.5, 0.0, 0.3716], ["Ga", 0.6667, 0.3333, 0.3716], ["Ga", 0.8333, 0.6667, 0.3716], ["Ga", 0.8333, 0.1667, 0.3716], ["N", 0.1667, 0.6667, 0.3581], ["N", 0.3333, 1.0, 0.3581], ["N", 0.1667, 0.1667, 0.3581], ["N", 0.3333, 0.5, 0.3581], ["N", 0.5, 0.8333, 0.3581], ["N", 0.5, 0.3333, 0.3581], ["N", 0.6667, 0.6667, 0.3581], ["N", 0.8333, 1.0, 0.3581], ["N", 0.6667, 0.1667, 0.3581], ["N", 0.8333, 0.5, 0.3581], ["N", 0.0, 0.8333, 0.3581], ["N", 1.0, 0.3333, 0.3581], ["H", 0.3333, 1.0, 0.3367], ["H", 0.1667, 0.1667, 0.3367], ["H", 0.3333, 0.5, 0.3367], ["H", 0.5, 0.8333, 0.3367], ["H", 0.6667, 0.6667, 0.3367], ["H", 0.6667, 0.1667, 0.3367], ["H", 0.8333, 0.5, 0.3367], ["H", 0.0, 0.8333, 0.3367], ["H", 1.0, 0.3333, 0.3367], ["Ga", 0.9955, 0.4882, 0.9959], ["Ga", 0.1828, 0.8313, 0.0023], ["Ga", 0.0138, 0.0033, 0.9992], ["Ga", 0.1718, 0.3374, 0.999], ["Ga", 0.3413, 0.6638, 0.0011], ["Ga", 0.3438, 0.1746, 0.0005], ["Ga", 0.5168, 0.5057, 0.9994], ["Ga", 0.6735, 0.8363, 0.998], ["Ga", 0.507, 0.9995, 0.0011], ["Ga", 0.6716, 0.3301, 0.0023], ["Ga", 0.8485, 0.6739, 0.0], ["Ga", 0.8372, 0.1639, 0.999], ["N", 0.1675, 0.6558, 0.013], ["N", 0.3424, 0.0064, 0.0137], ["N", 0.174, 0.1715, 0.0129], ["N", 0.3442, 0.4977, 0.0125], ["N", 0.507, 0.8307, 0.0143], ["N", 0.5085, 0.3383, 0.0144], ["N", 0.6793, 0.6735, 0.0127], ["N", 0.8436, 0.9987, 0.0119], ["N", 0.6724, 0.1643, 0.0149], ["N", 0.839, 0.5029, 0.0126], ["N", 0.0151, 0.8382, 0.0134], ["N", 0.0041, 0.3301, 0.013], ["Ga", 0.1656, 0.6634, 0.0542], ["Ga", 0.335, 0.0015, 0.0548], ["Ga", 0.1673, 0.1676, 0.0543], ["Ga", 0.3347, 0.4991, 0.0542], ["Ga", 0.5013, 0.8329, 0.0548], ["Ga", 0.5011, 0.3344, 0.055], ["Ga", 0.6683, 0.6681, 0.0541], ["Ga", 0.8345, 0.9999, 0.0537], ["Ga", 0.6675, 0.166, 0.0551], ["Ga", 0.835, 0.5009, 0.0541], ["Ga", 0.0017, 0.8344, 0.0546], ["Ga", 0.0002, 0.3331, 0.0539], ["N", 0.0, 0.5, 0.0681], ["N", 0.1667, 0.8333, 0.0681], ["N", 0.0, 0.0, 0.0681], ["N", 0.1667, 0.3333, 0.0681], ["N", 0.3333, 0.6667, 0.0681], ["N", 0.3333, 0.1667, 0.0681], ["N", 0.5, 0.5, 0.0681], ["N", 0.6667, 0.8333, 0.0681], ["N", 0.5, 0.0, 0.0681], ["N", 0.6667, 0.3333, 0.0681], ["N", 0.8333, 0.6667, 0.0681], ["N", 0.8333, 0.1667, 0.0681], ["Ga", 0.0, 0.5, 0.1092], ["Ga", 0.1667, 0.8333, 0.1092], ["Ga", 0.0, 0.0, 0.1092], ["Ga", 0.1667, 0.3333, 0.1092], ["Ga", 0.3333, 0.6667, 0.1092], ["Ga", 0.3333, 0.1667, 0.1092], ["Ga", 0.5, 0.5, 0.1092], ["Ga", 0.6667, 0.8333, 0.1092], ["Ga", 0.5, 0.0, 0.1092], ["Ga", 0.6667, 0.3333, 0.1092], ["Ga", 0.8333, 0.6667, 0.1092], ["Ga", 0.8333, 0.1667, 0.1092], ["N", 0.1667, 0.6667, 0.1227], ["N", 0.3333, 1.0, 0.1227], ["N", 0.1667, 0.1667, 0.1227], ["N", 0.3333, 0.5, 0.1227], ["N", 0.5, 0.8333, 0.1227], ["N", 0.5, 0.3333, 0.1227], ["N", 0.6667, 0.6667, 0.1227], ["N", 0.8333, 1.0, 0.1227], ["N", 0.6667, 0.1667, 0.1227], ["N", 0.8333, 0.5, 0.1227], ["N", 0.0, 0.8333, 0.1227], ["N", 1.0, 0.3333, 0.1227], ["Ga", 0.1667, 0.6667, 0.1639], ["Ga", 0.3333, 1.0, 0.1639], ["Ga", 0.1667, 0.1667, 0.1639], ["Ga", 0.3333, 0.5, 0.1639], ["Ga", 0.5, 0.8333, 0.1639], ["Ga", 0.5, 0.3333, 0.1639], ["Ga", 0.6667, 0.6667, 0.1639], ["Ga", 0.8333, 1.0, 0.1639], ["Ga", 0.6667, 0.1667, 0.1639], ["Ga", 0.8333, 0.5, 0.1639], ["Ga", 0.0, 0.8333, 0.1639], ["Ga", 1.0, 0.3333, 0.1639], ["N", 0.0, 0.5, 0.1773], ["N", 0.1667, 0.8333, 0.1773], ["N", 0.0, 0.0, 0.1773], ["N", 0.1667, 0.3333, 0.1773], ["N", 0.3333, 0.6667, 0.1773], ["N", 0.3333, 0.1667, 0.1773], ["N", 0.5, 0.5, 0.1773], ["N", 0.6667, 0.8333, 0.1773], ["N", 0.5, 0.0, 0.1773], ["N", 0.6667, 0.3333, 0.1773], ["N", 0.8333, 0.6667, 0.1773], ["N", 0.8333, 0.1667, 0.1773], ["Ga", 0.0, 0.5, 0.2185], ["Ga", 0.1667, 0.8333, 0.2185], ["Ga", 0.0, 0.0, 0.2185], ["Ga", 0.1667, 0.3333, 0.2185], ["Ga", 0.3333, 0.6667, 0.2185], ["Ga", 0.3333, 0.1667, 0.2185], ["Ga", 0.5, 0.5, 0.2185], ["Ga", 0.6667, 0.8333, 0.2185], ["Ga", 0.5, 0.0, 0.2185], ["Ga", 0.6667, 0.3333, 0.2185], ["Ga", 0.8333, 0.6667, 0.2185], ["Ga", 0.8333, 0.1667, 0.2185], ["N", 0.1667, 0.6667, 0.2319], ["N", 0.3333, 1.0, 0.2319], ["N", 0.1667, 0.1667, 0.2319], ["N", 0.3333, 0.5, 0.2319], ["N", 0.5, 0.8333, 0.2319], ["N", 0.5, 0.3333, 0.2319], ["N", 0.6667, 0.6667, 0.2319], ["N", 0.8333, 1.0, 0.2319], ["N", 0.6667, 0.1667, 0.2319], ["N", 0.8333, 0.5, 0.2319], ["N", 0.0, 0.8333, 0.2319], ["N", 1.0, 0.3333, 0.2319], ["H", 0.3333, 1.0, 0.2534], ["H", 0.1667, 0.1667, 0.2534], ["H", 0.3333, 0.5, 0.2534], ["H", 0.5, 0.8333, 0.2534], ["H", 0.6667, 0.6667, 0.2534], ["H", 0.6667, 0.1667, 0.2534], ["H", 0.8333, 0.5, 0.2534], ["H", 0.0, 0.8333, 0.2534], ["H", 1.0, 0.3333, 0.2534], ["Al", 0.6413, 0.9904, 0.9417], ["O", 0.279, 0.2962, 0.6714], ["O", 0.2055, 0.65, 0.9216], ["O", 0.0005, 0.9286, 0.878], ["Al", 0.461, 0.029, 0.7075], ["Al", 0.0651, 0.8535, 0.9493], ["Al", 0.8158, 0.8282, 0.8862], ["O", 0.6843, 0.4822, 0.6765], ["O", 0.4115, 0.9191, 0.8275], ["Al", 0.0395, 0.339, 0.6448], ["O", 0.2618, 0.4083, 0.7168], ["O", 0.4033, 0.3018, 0.7602], ["O", 0.3298, 0.1606, 0.6289], ["O", 0.7418, 0.0309, 0.676], ["O", 0.3944, 0.9118, 0.7412], ["Er", 0.5877, 0.2103, 0.8883], ["O", 0.6257, 0.3604, 0.7247], ["Al", 0.1235, 0.7057, 0.8977], ["Al", 0.8518, 0.0409, 0.6479], ["Al", 0.3462, 0.8017, 0.9441], ["O", 0.685, 0.418, 0.8664], ["O", 0.9014, 0.7884, 0.6761], ["O", 0.6618, 0.0621, 0.7918], ["O", 0.6955, 0.7361, 0.7852], ["O", 0.664, 0.8857, 0.8224], ["O", 0.1912, 0.7395, 0.8631], ["O", 0.8983, 0.0385, 0.7724], ["O", 0.0796, 0.0207, 0.9595], ["O", 0.8169, 0.6615, 0.6264], ["Al", 0.1689, 0.0161, 0.8934], ["O", 0.3185, 0.0522, 0.8744], ["O", 0.5096, 0.5064, 0.6299], ["O", 0.7073, 0.8928, 0.6289], ["O", 0.4075, 0.5721, 0.7609], ["Al", 0.7335, 0.9344, 0.7871], ["O", 0.1203, 0.8393, 0.7183], ["O", 0.6062, 0.871, 0.7575], ["O", 0.1735, 0.6086, 0.7206], ["O", 0.7341, 0.9149, 0.8984], ["O", 0.6781, 0.1406, 0.92], ["Al", 0.3452, 0.1138, 0.7564], ["O", 0.1978, 0.8257, 0.9634], ["O", 0.12, 0.1285, 0.7233], ["O", 0.7559, 0.3979, 0.9178], ["O", 0.6554, 0.6479, 0.728], ["Al", 0.1781, 0.0173, 0.709], ["O", 0.0258, 0.1697, 0.6645], ["O", 0.4886, 0.9499, 0.9642], ["O", 0.151, 0.3284, 0.7675], ["O", 0.9514, 0.6294, 0.8852], ["Al", 0.9912, 0.4935, 0.6987], ["O", 0.3385, 0.6509, 0.9623], ["O", 0.3099, 0.7138, 0.628], ["O", 0.9393, 0.72, 0.8013], ["Al", 0.7819, 0.2929, 0.9439], ["O", 0.1752, 0.3406, 0.9586], ["O", 0.7254, 0.5016, 0.7663], ["O", 0.4296, 0.4154, 0.8602], ["O", 0.1581, 0.0003, 0.6727], ["O", 0.4735, 0.7592, 0.8651], ["Al", 0.5884, 0.7041, 0.7545], ["O", 0.8907, 0.1951, 0.6265], ["Er", 0.99, 0.767, 0.8478], ["Al", 0.7313, 0.5459, 0.7283], ["O", 0.4893, 0.3275, 0.9118], ["Al", 0.2414, 0.5138, 0.9372], ["Al", 0.7909, 0.1538, 0.7038], ["Al", 0.5655, 0.0152, 0.759], ["O", 0.5849, 0.525, 0.9605], ["Al", 0.4902, 0.1669, 0.6425], ["O", 0.3949, 0.884, 0.6855], ["O", 0.8983, 0.5763, 0.7164], ["O", 0.0307, 0.4891, 0.6275], ["Al", 0.356, 0.452, 0.6517], ["Al", 0.7582, 0.6216, 0.7938], ["O", 0.1641, 0.7233, 0.7727], ["Al", 0.1394, 0.6641, 0.6413], ["Al", 0.22, 0.7796, 0.7375], ["O", 0.0985, 0.4243, 0.6798], ["O", 0.5365, 0.1715, 0.6776], ["O", 0.2096, 0.1797, 0.9091], ["Er", 0.2244, 0.5612, 0.782], ["O", 0.4856, 0.8746, 0.9177], ["O", 0.6363, 0.096, 0.7237], ["O", 0.1758, 0.9251, 0.8228], ["Al", 0.5333, 0.3508, 0.9472], ["Al", 0.3168, 0.3921, 0.7508], ["O", 0.3177, 0.4662, 0.9117], ["O", 0.3601, 0.2345, 0.9625], ["Al", 0.3354, 0.7524, 0.8455], ["Al", 0.7143, 0.6958, 0.9458], ["Al", 0.5821, 0.9061, 0.886], ["O", 0.1327, 0.8644, 0.9148], ["O", 0.1021, 0.7912, 0.6265], ["Al", 0.7767, 0.5296, 0.8954], ["O", 0.1857, 0.9851, 0.7669], ["Al", 0.3441, 0.0318, 0.8384], ["Al", 0.6674, 0.3315, 0.6913], ["O", 0.0003, 0.9901, 0.6284], ["O", 0.6195, 0.0527, 0.8631], ["Al", 0.3646, 0.3592, 0.8948], ["O", 0.4823, 0.2035, 0.8325], ["O", 0.7885, 0.1348, 0.962], ["O", 0.6775, 0.8296, 0.958], ["O", 0.7509, 0.6739, 0.9103], ["Al", 0.9883, 0.7276, 0.6954], ["O", 0.5052, 0.0279, 0.628], ["O", 0.2019, 0.3764, 0.6273], ["O", 0.3212, 0.6281, 0.8201], ["Al", 0.2636, 0.5469, 0.6989], ["Al", 0.9696, 0.8221, 0.643], ["Al", 0.5814, 0.3321, 0.7607], ["O", 0.0557, 0.6398, 0.6739], ["Al", 0.5484, 0.3781, 0.8422], ["Al", 0.6702, 0.5103, 0.6422], ["O", 0.6208, 0.5079, 0.8162], ["Al", 0.1156, 0.8434, 0.7896], ["O", 0.9566, 0.2164, 0.7204], ["O", 0.6294, 0.3371, 0.6275], ["Er", 0.5091, 0.8516, 0.6562], ["Al", 0.0196, 0.1637, 0.7514], ["Al", 0.1195, 0.2569, 0.6982], ["O", 0.3866, 0.6019, 0.6715], ["Er", 0.5628, 0.6651, 0.836], ["Al", 0.1989, 0.1987, 0.946], ["O", 0.9441, 0.4261, 0.9601], ["O", 0.7705, 0.731, 0.8546], ["O", 0.8296, 0.3288, 0.6914], ["O", 0.3533, 0.1005, 0.7191], ["O", 0.6379, 0.2936, 0.9644], ["O", 0.8846, 0.734, 0.9609], ["Al", 0.5988, 0.0022, 0.827], ["O", 0.5149, 0.154, 0.7674], ["Al", 0.1778, 0.1359, 0.6519]]}, "structure_after_r2scan": {"lattice_angstrom": [[9.567, 5.524, 0.0], [-9.567, 5.524, 0.0], [0.0, 0.0, 47.55]], "sites_fractional": [["Ga", 0.997, 0.4947, 0.5891], ["Ga", 0.1581, 0.831, 0.5897], ["Ga", 0.9994, 0.0008, 0.5881], ["Ga", 0.169, 0.3378, 0.5886], ["Ga", 0.3266, 0.6724, 0.5912], ["Ga", 0.3306, 0.1673, 0.5898], ["Ga", 0.4975, 0.5028, 0.5905], ["Ga", 0.6716, 0.8405, 0.5919], ["Ga", 0.4969, 0.9993, 0.5906], ["Ga", 0.6614, 0.3313, 0.5898], ["Ga", 0.827, 0.6615, 0.5895], ["Ga", 0.8341, 0.1691, 0.589], ["N", 0.1602, 0.6663, 0.5761], ["N", 0.3279, 0.9979, 0.577], ["N", 0.1668, 0.1697, 0.5763], ["N", 0.3336, 0.5075, 0.5774], ["N", 0.4996, 0.8339, 0.5779], ["N", 0.496, 0.3354, 0.5763], ["N", 0.6623, 0.6699, 0.577], ["N", 0.8345, 0.0031, 0.576], ["N", 0.665, 0.1664, 0.5769], ["N", 0.8305, 0.4945, 0.5764], ["N", 0.9933, 0.8309, 0.5759], ["N", 0.0012, 0.3328, 0.5754], ["Ga", 0.1661, 0.6667, 0.5353], ["Ga", 0.3326, 0.9995, 0.5357], ["Ga", 0.167, 0.1672, 0.5352], ["Ga", 0.3341, 0.5018, 0.5358], ["Ga", 0.5003, 0.8333, 0.5363], ["Ga", 0.4996, 0.3339, 0.5354], ["Ga", 0.6659, 0.6676, 0.5359], ["Ga", 0.833, 1.0, 0.5353], ["Ga", 0.6664, 0.1667, 0.5356], ["Ga", 0.8331, 0.4992, 0.5354], ["Ga", 0.9991, 0.8325, 0.5352], ["Ga", 0.0001, 0.3333, 0.5348], ["N", 0.0, 0.5, 0.522], ["N", 0.1667, 0.8333, 0.522], ["N", 0.0, 0.0, 0.522], ["N", 0.1667, 0.3333, 0.522], ["N", 0.3333, 0.6667, 0.522], ["N", 0.3333, 0.1667, 0.522], ["N", 0.5, 0.5, 0.522], ["N", 0.6667, 0.8333, 0.522], ["N", 0.5, 0.0, 0.522], ["N", 0.6667, 0.3333, 0.522], ["N", 0.8333, 0.6667, 0.522], ["N", 0.8333, 0.1667, 0.522], ["Ga", 0.0, 0.5, 0.4808], ["Ga", 0.1667, 0.8333, 0.4808], ["Ga", 0.0, 0.0, 0.4808], ["Ga", 0.1667, 0.3333, 0.4808], ["Ga", 0.3333, 0.6667, 0.4808], ["Ga", 0.3333, 0.1667, 0.4808], ["Ga", 0.5, 0.5, 0.4808], ["Ga", 0.6667, 0.8333, 0.4808], ["Ga", 0.5, 0.0, 0.4808], ["Ga", 0.6667, 0.3333, 0.4808], ["Ga", 0.8333, 0.6667, 0.4808], ["Ga", 0.8333, 0.1667, 0.4808], ["N", 0.1667, 0.6667, 0.4674], ["N", 0.3333, 1.0, 0.4674], ["N", 0.1667, 0.1667, 0.4674], ["N", 0.3333, 0.5, 0.4674], ["N", 0.5, 0.8333, 0.4674], ["N", 0.5, 0.3333, 0.4674], ["N", 0.6667, 0.6667, 0.4674], ["N", 0.8333, 1.0, 0.4674], ["N", 0.6667, 0.1667, 0.4674], ["N", 0.8333, 0.5, 0.4674], ["N", 0.0, 0.8333, 0.4674], ["N", 1.0, 0.3333, 0.4674], ["Ga", 0.1667, 0.6667, 0.4262], ["Ga", 0.3333, 1.0, 0.4262], ["Ga", 0.1667, 0.1667, 0.4262], ["Ga", 0.3333, 0.5, 0.4262], ["Ga", 0.5, 0.8333, 0.4262], ["Ga", 0.5, 0.3333, 0.4262], ["Ga", 0.6667, 0.6667, 0.4262], ["Ga", 0.8333, 1.0, 0.4262], ["Ga", 0.6667, 0.1667, 0.4262], ["Ga", 0.8333, 0.5, 0.4262], ["Ga", 0.0, 0.8333, 0.4262], ["Ga", 1.0, 0.3333, 0.4262], ["N", 0.0, 0.5, 0.4127], ["N", 0.1667, 0.8333, 0.4127], ["N", 0.0, 0.0, 0.4127], ["N", 0.1667, 0.3333, 0.4127], ["N", 0.3333, 0.6667, 0.4127], ["N", 0.3333, 0.1667, 0.4127], ["N", 0.5, 0.5, 0.4127], ["N", 0.6667, 0.8333, 0.4127], ["N", 0.5, 0.0, 0.4127], ["N", 0.6667, 0.3333, 0.4127], ["N", 0.8333, 0.6667, 0.4127], ["N", 0.8333, 0.1667, 0.4127], ["Ga", 0.0, 0.5, 0.3716], ["Ga", 0.1667, 0.8333, 0.3716], ["Ga", 0.0, 0.0, 0.3716], ["Ga", 0.1667, 0.3333, 0.3716], ["Ga", 0.3333, 0.6667, 0.3716], ["Ga", 0.3333, 0.1667, 0.3716], ["Ga", 0.5, 0.5, 0.3716], ["Ga", 0.6667, 0.8333, 0.3716], ["Ga", 0.5, 0.0, 0.3716], ["Ga", 0.6667, 0.3333, 0.3716], ["Ga", 0.8333, 0.6667, 0.3716], ["Ga", 0.8333, 0.1667, 0.3716], ["N", 0.1667, 0.6667, 0.3581], ["N", 0.3333, 1.0, 0.3581], ["N", 0.1667, 0.1667, 0.3581], ["N", 0.3333, 0.5, 0.3581], ["N", 0.5, 0.8333, 0.3581], ["N", 0.5, 0.3333, 0.3581], ["N", 0.6667, 0.6667, 0.3581], ["N", 0.8333, 1.0, 0.3581], ["N", 0.6667, 0.1667, 0.3581], ["N", 0.8333, 0.5, 0.3581], ["N", 0.0, 0.8333, 0.3581], ["N", 1.0, 0.3333, 0.3581], ["H", 0.3333, 1.0, 0.3367], ["H", 0.1667, 0.1667, 0.3367], ["H", 0.3333, 0.5, 0.3367], ["H", 0.5, 0.8333, 0.3367], ["H", 0.6667, 0.6667, 0.3367], ["H", 0.6667, 0.1667, 0.3367], ["H", 0.8333, 0.5, 0.3367], ["H", 0.0, 0.8333, 0.3367], ["H", 1.0, 0.3333, 0.3367], ["Ga", 0.9874, 0.4848, 0.9963], ["Ga", 0.1766, 0.8297, 0.0023], ["Ga", 0.0082, 0.0013, 0.9997], ["Ga", 0.1661, 0.3343, 0.9993], ["Ga", 0.3358, 0.6619, 0.0009], ["Ga", 0.3395, 0.1735, 0.9999], ["Ga", 0.5099, 0.5012, 0.9995], ["Ga", 0.6673, 0.8322, 0.9979], ["Ga", 0.5014, 0.9983, 0.0011], ["Ga", 0.6632, 0.3266, 0.0034], ["Ga", 0.8408, 0.6706, 0.0005], ["Ga", 0.8286, 0.1605, 0.9981], ["N", 0.1621, 0.6541, 0.0129], ["N", 0.3368, 0.0044, 0.0136], ["N", 0.1693, 0.1692, 0.0132], ["N", 0.3387, 0.4962, 0.0125], ["N", 0.5018, 0.829, 0.0141], ["N", 0.5014, 0.3358, 0.0152], ["N", 0.6729, 0.6695, 0.0132], ["N", 0.8378, 0.9972, 0.0117], ["N", 0.6674, 0.1613, 0.0153], ["N", 0.8326, 0.5, 0.013], ["N", 0.0089, 0.8354, 0.0136], ["N", 0.9972, 0.3267, 0.0127], ["Ga", 0.1651, 0.6634, 0.0541], ["Ga", 0.3345, 0.0016, 0.0546], ["Ga", 0.167, 0.1674, 0.0542], ["Ga", 0.3342, 0.499, 0.0541], ["Ga", 0.5008, 0.8327, 0.0546], ["Ga", 0.4997, 0.334, 0.0553], ["Ga", 0.6673, 0.6675, 0.0542], ["Ga", 0.8337, 0.9999, 0.0535], ["Ga", 0.667, 0.1654, 0.0553], ["Ga", 0.8343, 0.5007, 0.0543], ["Ga", 0.0011, 0.8341, 0.0547], ["Ga", 0.9991, 0.3324, 0.0537], ["N", 0.0, 0.5, 0.0681], ["N", 0.1667, 0.8333, 0.0681], ["N", 0.0, 0.0, 0.0681], ["N", 0.1667, 0.3333, 0.0681], ["N", 0.3333, 0.6667, 0.0681], ["N", 0.3333, 0.1667, 0.0681], ["N", 0.5, 0.5, 0.0681], ["N", 0.6667, 0.8333, 0.0681], ["N", 0.5, 0.0, 0.0681], ["N", 0.6667, 0.3333, 0.0681], ["N", 0.8333, 0.6667, 0.0681], ["N", 0.8333, 0.1667, 0.0681], ["Ga", 0.0, 0.5, 0.1092], ["Ga", 0.1667, 0.8333, 0.1092], ["Ga", 0.0, 0.0, 0.1092], ["Ga", 0.1667, 0.3333, 0.1092], ["Ga", 0.3333, 0.6667, 0.1092], ["Ga", 0.3333, 0.1667, 0.1092], ["Ga", 0.5, 0.5, 0.1092], ["Ga", 0.6667, 0.8333, 0.1092], ["Ga", 0.5, 0.0, 0.1092], ["Ga", 0.6667, 0.3333, 0.1092], ["Ga", 0.8333, 0.6667, 0.1092], ["Ga", 0.8333, 0.1667, 0.1092], ["N", 0.1667, 0.6667, 0.1227], ["N", 0.3333, 1.0, 0.1227], ["N", 0.1667, 0.1667, 0.1227], ["N", 0.3333, 0.5, 0.1227], ["N", 0.5, 0.8333, 0.1227], ["N", 0.5, 0.3333, 0.1227], ["N", 0.6667, 0.6667, 0.1227], ["N", 0.8333, 1.0, 0.1227], ["N", 0.6667, 0.1667, 0.1227], ["N", 0.8333, 0.5, 0.1227], ["N", 0.0, 0.8333, 0.1227], ["N", 1.0, 0.3333, 0.1227], ["Ga", 0.1667, 0.6667, 0.1639], ["Ga", 0.3333, 1.0, 0.1639], ["Ga", 0.1667, 0.1667, 0.1639], ["Ga", 0.3333, 0.5, 0.1639], ["Ga", 0.5, 0.8333, 0.1639], ["Ga", 0.5, 0.3333, 0.1639], ["Ga", 0.6667, 0.6667, 0.1639], ["Ga", 0.8333, 1.0, 0.1639], ["Ga", 0.6667, 0.1667, 0.1639], ["Ga", 0.8333, 0.5, 0.1639], ["Ga", 0.0, 0.8333, 0.1639], ["Ga", 1.0, 0.3333, 0.1639], ["N", 0.0, 0.5, 0.1773], ["N", 0.1667, 0.8333, 0.1773], ["N", 0.0, 0.0, 0.1773], ["N", 0.1667, 0.3333, 0.1773], ["N", 0.3333, 0.6667, 0.1773], ["N", 0.3333, 0.1667, 0.1773], ["N", 0.5, 0.5, 0.1773], ["N", 0.6667, 0.8333, 0.1773], ["N", 0.5, 0.0, 0.1773], ["N", 0.6667, 0.3333, 0.1773], ["N", 0.8333, 0.6667, 0.1773], ["N", 0.8333, 0.1667, 0.1773], ["Ga", 0.0, 0.5, 0.2185], ["Ga", 0.1667, 0.8333, 0.2185], ["Ga", 0.0, 0.0, 0.2185], ["Ga", 0.1667, 0.3333, 0.2185], ["Ga", 0.3333, 0.6667, 0.2185], ["Ga", 0.3333, 0.1667, 0.2185], ["Ga", 0.5, 0.5, 0.2185], ["Ga", 0.6667, 0.8333, 0.2185], ["Ga", 0.5, 0.0, 0.2185], ["Ga", 0.6667, 0.3333, 0.2185], ["Ga", 0.8333, 0.6667, 0.2185], ["Ga", 0.8333, 0.1667, 0.2185], ["N", 0.1667, 0.6667, 0.2319], ["N", 0.3333, 1.0, 0.2319], ["N", 0.1667, 0.1667, 0.2319], ["N", 0.3333, 0.5, 0.2319], ["N", 0.5, 0.8333, 0.2319], ["N", 0.5, 0.3333, 0.2319], ["N", 0.6667, 0.6667, 0.2319], ["N", 0.8333, 1.0, 0.2319], ["N", 0.6667, 0.1667, 0.2319], ["N", 0.8333, 0.5, 0.2319], ["N", 0.0, 0.8333, 0.2319], ["N", 1.0, 0.3333, 0.2319], ["H", 0.3333, 1.0, 0.2534], ["H", 0.1667, 0.1667, 0.2534], ["H", 0.3333, 0.5, 0.2534], ["H", 0.5, 0.8333, 0.2534], ["H", 0.6667, 0.6667, 0.2534], ["H", 0.6667, 0.1667, 0.2534], ["H", 0.8333, 0.5, 0.2534], ["H", 0.0, 0.8333, 0.2534], ["H", 1.0, 0.3333, 0.2534], ["Al", 0.6167, 0.0006, 0.9403], ["O", 0.2612, 0.2871, 0.6732], ["O", 0.184, 0.6405, 0.9218], ["O", 0.972, 0.9109, 0.8776], ["Al", 0.4343, 0.0089, 0.7078], ["Al", 0.0486, 0.8465, 0.9497], ["Al", 0.787, 0.8136, 0.8857], ["O", 0.6575, 0.4653, 0.6776], ["O", 0.3785, 0.8983, 0.8274], ["Al", 0.0245, 0.3274, 0.6451], ["O", 0.232, 0.3884, 0.7183], ["O", 0.3711, 0.2782, 0.7611], ["O", 0.3248, 0.1587, 0.6292], ["O", 0.7122, 0.018, 0.6773], ["O", 0.3637, 0.89, 0.7415], ["Er", 0.5357, 0.1785, 0.887], ["O", 0.5981, 0.342, 0.7261], ["Al", 0.0953, 0.6898, 0.898], ["Al", 0.8246, 0.0377, 0.6496], ["Al", 0.3251, 0.7947, 0.9441], ["O", 0.6527, 0.392, 0.8693], ["O", 0.8966, 0.7857, 0.6741], ["O", 0.6322, 0.0428, 0.7924], ["O", 0.6606, 0.7125, 0.7875], ["O", 0.6347, 0.8678, 0.8236], ["O", 0.1591, 0.7208, 0.8632], ["O", 0.8685, 0.0158, 0.7735], ["O", 0.0691, 0.015, 0.9602], ["O", 0.7957, 0.6272, 0.6262], ["Al", 0.1393, 0.0003, 0.8934], ["O", 0.29, 0.0306, 0.8754], ["O", 0.493, 0.4919, 0.631], ["O", 0.6969, 0.8891, 0.6297], ["O", 0.3765, 0.5506, 0.7622], ["Al", 0.703, 0.9147, 0.7882], ["O", 0.0934, 0.8209, 0.7169], ["O", 0.5749, 0.8488, 0.7588], ["O", 0.1448, 0.5881, 0.7217], ["O", 0.7044, 0.9008, 0.8966], ["O", 0.6575, 0.1535, 0.9194], ["Al", 0.3135, 0.0903, 0.7568], ["O", 0.1835, 0.8203, 0.9633], ["O", 0.0899, 0.1057, 0.7232], ["O", 0.7133, 0.4134, 0.9262], ["O", 0.634, 0.6316, 0.7305], ["Al", 0.1519, 0.9997, 0.7083], ["O", 0.0016, 0.1542, 0.6654], ["O", 0.4702, 0.9434, 0.9643], ["O", 0.1198, 0.305, 0.7685], ["O", 0.9208, 0.6072, 0.8863], ["Al", 0.9667, 0.4747, 0.6995], ["O", 0.3211, 0.6451, 0.9621], ["O", 0.3011, 0.7015, 0.6291], ["O", 0.9081, 0.699, 0.803], ["Al", 0.7601, 0.2937, 0.9453], ["O", 0.1615, 0.3336, 0.9592], ["O", 0.6956, 0.4778, 0.7683], ["O", 0.4038, 0.4029, 0.8609], ["O", 0.149, 0.0011, 0.671], ["O", 0.4389, 0.736, 0.8648], ["Al", 0.5578, 0.6825, 0.7562], ["O", 0.8711, 0.1894, 0.6275], ["Er", 0.9601, 0.7473, 0.8487], ["Al", 0.7057, 0.5261, 0.7307], ["O", 0.4552, 0.3028, 0.9116], ["Al", 0.2229, 0.5055, 0.9374], ["Al", 0.7623, 0.1383, 0.7055], ["Al", 0.5341, 0.9934, 0.7597], ["O", 0.5721, 0.5157, 0.9611], ["Al", 0.478, 0.1535, 0.6429], ["O", 0.3729, 0.867, 0.6851], ["O", 0.8717, 0.5588, 0.7174], ["O", 0.0276, 0.481, 0.6277], ["Al", 0.344, 0.4414, 0.6533], ["Al", 0.7274, 0.6002, 0.7954], ["O", 0.1305, 0.6998, 0.7732], ["Al", 0.129, 0.6538, 0.6426], ["Al", 0.1881, 0.7602, 0.7381], ["O", 0.0739, 0.4054, 0.6807], ["O", 0.5122, 0.1551, 0.6787], ["O", 0.1817, 0.1643, 0.9091], ["Er", 0.1898, 0.5371, 0.7817], ["O", 0.4633, 0.8783, 0.9168], ["O", 0.6071, 0.0769, 0.7252], ["O", 0.1426, 0.9049, 0.8239], ["Al", 0.5361, 0.3488, 0.9451], ["Al", 0.2859, 0.3704, 0.7521], ["O", 0.2943, 0.453, 0.912], ["O", 0.3513, 0.2322, 0.9624], ["Al", 0.3008, 0.7293, 0.8449], ["Al", 0.6998, 0.6849, 0.9466], ["Al", 0.5494, 0.8847, 0.8849], ["O", 0.1045, 0.8492, 0.9147], ["O", 0.1054, 0.7912, 0.6282], ["Al", 0.7455, 0.5172, 0.8966], ["O", 0.155, 0.9599, 0.7675], ["Al", 0.3118, 0.0105, 0.8389], ["Al", 0.64, 0.3155, 0.6926], ["O", 0.0214, 0.0026, 0.627], ["O", 0.5835, 0.0326, 0.8631], ["Al", 0.3368, 0.3435, 0.895], ["O", 0.4525, 0.184, 0.8354], ["O", 0.7657, 0.129, 0.9615], ["O", 0.6642, 0.8154, 0.9591], ["O", 0.7275, 0.6659, 0.9105], ["Al", 0.9566, 0.7031, 0.6949], ["O", 0.4921, 0.013, 0.629], ["O", 0.1852, 0.3483, 0.6285], ["O", 0.283, 0.6051, 0.8194], ["Al", 0.238, 0.5282, 0.7001], ["Al", 0.0189, 0.8659, 0.6483], ["Al", 0.5492, 0.3092, 0.7618], ["O", 0.0329, 0.6202, 0.6743], ["Al", 0.5207, 0.3611, 0.8439], ["Al", 0.654, 0.4916, 0.6427], ["O", 0.5923, 0.4886, 0.8179], ["Al", 0.0839, 0.8206, 0.7907], ["O", 0.9274, 0.1956, 0.7215], ["O", 0.6177, 0.3196, 0.6283], ["Er", 0.4916, 0.8376, 0.6569], ["Al", 0.9894, 0.1403, 0.7521], ["Al", 0.0914, 0.2388, 0.6992], ["O", 0.3643, 0.5865, 0.6733], ["Er", 0.536, 0.6477, 0.8362], ["Al", 0.1893, 0.1933, 0.9462], ["O", 0.926, 0.419, 0.9607], ["O", 0.74, 0.7091, 0.855], ["O", 0.8025, 0.3126, 0.6935], ["O", 0.3248, 0.079, 0.7195], ["O", 0.6124, 0.2713, 0.9671], ["O", 0.8715, 0.726, 0.9614], ["Al", 0.5663, 0.9821, 0.8271], ["O", 0.482, 0.1311, 0.7686], ["Al", 0.1699, 0.1439, 0.6499]]}, "definitions": "The barrier for holes is the channel's valence edge less the insulator's, and that for electrons is the insulator's conduction edge less the channel's. By our own rule, the glass's valence edge passes over one filled level for every 20 anions, which in oxides usually puts it 0.2 to 0.7 eV under the highest, and with nitrogen can put it further. Its conduction edge passes over up to as many empty levels that are spread over fewer than ten atoms.", "run_times": ["r²SCAN and HSE06 on the channel's crystal in our DFT code (4 atoms): 11 s on 16 vCPUs (Intel Xeon).", "melt, quench and vibrations of the glass with PET-MAD, 6 runs (120 atoms): 1,157 to 2,822 s each on 4 vCPUs (AMD EPYC, Intel Xeon).", "r²SCAN relaxation of the glass in our DFT code, 6 runs (120 atoms): 134 to 721 s each on 16 vCPUs (AMD EPYC, Intel Xeon).", "levels of the glass in our DFT code, once with HSE06 and twice with dielectric-dependent PBE0, 6 runs (120 atoms): 161 to 387 s each on 16 vCPUs (AMD EPYC, Intel Xeon).", "melt and quench of the insulator on the channel with PET-MAD, 10 runs (302 atoms): 884 to 2,356 s each on 16 vCPUs (AMD EPYC, Intel Xeon).", "r²SCAN relaxation of the stack in our DFT code, 10 runs (392 atoms): 350 to 906 s each on 16 vCPUs (Intel Xeon)."]}